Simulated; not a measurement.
{"fragment": "Ru(CO)5", "formula": "RuC5O5", "covered_by": "NH*, 12 in the cell, or 7.5 a nm²", "face": "Ru(0001)", "about": "Part of a network of reactions for the thermal atomic layer deposition of Ru on itself. The slab was cut from the crystal at rev-vdW-DF2's lattice (a = 2.711, c = 4.276 Å), and is 6.4 Å thick, with its lowest 50% of atoms held. In rev-vdW-DF2's tests of this slab with Cl, CO and an adatom, a finer k-mesh than the energies' moved an energy of adsorption by up to 0.01 eV (0.5%), a wider cell (where the site was the same) by 0.01 eV (0.6%), and more held layers by 0.07 eV (3.3%), where the percentages are of those energies' mean size.", "method": "Plane-wave PAW DFT in our DFT code. rev-vdW-DF2 made the structures and vibrations, from starts that learned potentials proposed, and r²SCAN+rVV10, optB88-vdW and RPBE are single points on those structures. optB88-vdW is close kin to rev-vdW-DF2, so their agreement shows little. RPBE has no dispersion, so it binds large fragments too weakly, to the slab and to each other. A star marks what is adsorbed. Energies are electronic, with no zero-point energy unless they say so. PET-MAD ran with D3 dispersion. The slab is Ru100, with its lowest 50 atoms held, in a cell of 1.59 nm² by 25 Å, with a dipole correction. Its k-mesh is 2×2 shifted for structures and 3×3 shifted for energies, which are extrapolated from a Gaussian smearing of 0.2 eV. Each energy had a search for lower electronic states. rev-vdW-DF2's also tested for a magnet, and the other methods have spin only where it found one. In a bond or a structure the slab's atoms are marked (s) and the layer's (l), and z is from the slab's highest atom under the layer alone. Atoms count as bonded within 1.22 times the sum of their covalent radii plus 0.1 Å, and hollows of different stacking aren't told apart. Wavenumbers are with the slab held still, so by the reduced mass the stretch of a bond to one of its atoms is too low, by up to about half where that atom is much the lighter. The layer is held still too, so the stretch of a heavy atom's bond to one of its light atoms can be several times too low. The layer's copies are spectators, and whatever the equation names is added to them. Every structure has that same count, which stay whole on the slab but are arranged anew, and its energy is taken against the layer alone, as its own search arranged it, which needn't be the lowest way. What is added can squeeze the spectators into the rest of a small cell, which can cost more than on a wide face at this coverage. Only a metal atom that is added, bare or in a complex, may bond to spectators, and not if one of its ligands is their like. Any other bond to one counts as another species, and so as another step. Whether such a layer would form, or last at a process's temperature, isn't tested here.", "the_layer_alone_in_rev-vdW-DF2": {"copies_by_their_bonds": {"N to 3 Ru": 12}}, "known_errors": ["Against 9 binding energies of H, O and small molecules on Ru, Rh and Ir, derived from measurements, the mean absolute error was 0.33 eV (29% of the mean size) in rev-vdW-DF2, 0.49 (43%) in r²SCAN+rVV10, 0.33 (29%) in optB88-vdW and 0.29 (25%) in RPBE. In rev-vdW-DF2, all of them were too strong. RPBE's error is mostly that of NH₃ and two alkanes, which it binds too weakly or not at all. In rev-vdW-DF2, 7 differences between them of over 0.2 eV (0.61 on average) were 25% off, and 100% had the right sign. So rev-vdW-DF2 missed our pass mark (0.2 eV and 25%, with differences under 50% off and 85% right in sign). Trends between faces are barely tested. No measured case had a halogen, a precursor or a large ligand, or was on Mo or a compound.", "In all 26 whole reactions that were checked against tabulated enthalpies (of metal halides, carbonyls and RuO₄), all four methods put the way from the gaseous precursor to the film too far uphill, by a mean 1.6 to 1.9 eV a molecule (47% to 57% of the mean size). Their spread doesn't show this error, and how it's shared among the steps is unknown.", "That check is of clean faces. Among spectators only two values were checked, water's binding among O on Ru and CO's barrier to burning among O on Rh (with 0.44 of a layer, against the measured 0.5), and the mean absolute error was 0.18 eV (20% of the mean size) in rev-vdW-DF2, 0.33 (37%) in r²SCAN+rVV10, 0.18 (21%) in optB88-vdW and 0.27 (30%) in RPBE. These are too few for a pass.", "A lower arrangement may exist. A fragment that is no step's reactant has seldom had such a start.", "Of 161 random states and tops on covered faces, a search twice as long from another seed found one lower by over 0.1 eV for 29 (18%), by 1.12 eV at most, and only a higher one for 25. It found one for 1 of the 2 that had none.", "In 14 random cases with no spin in the narrower cells, VASP's r²SCAN+rVV10 gave the saddles' heights over their two ends within 0.008 eV of this program's on average (1.0% of their mean size), and 0.04 eV at worst."], "search": "The learned potential PET-MAD relaxed 56 starts, and then 32 changes to the lowest. The starts brought the free molecule down onto the layer or into a hole in it, or took its poses from the clean face, so a lower form may lie behind a barrier. One more had DFT's state on the clean face, held while the spectators settled. Some were set aside, as it broke up (14 starts). Another learned potential relaxed the lowest again. DFT relaxed 4 of the proposed structures.", "reaction": "Ru(CO)5(g) → Ru(CO)5*", "its_energy_eV": {"covered": {"rev-vdW-DF2": -4.39, "r²SCAN+rVV10": -5.0, "optB88-vdW": -4.18, "RPBE": -1.63, "range": "3.37 eV, 89% of their mean size (0.82 eV without RPBE)", "signs": "agree"}, "clean": {"rev-vdW-DF2": -4.55, "r²SCAN+rVV10": -5.32, "optB88-vdW": -4.32, "RPBE": -2.15}}, "rise_from_the_clean_face_eV": {"rev-vdW-DF2": 0.16, "r²SCAN+rVV10": 0.32, "optB88-vdW": 0.14, "RPBE": 0.52, "range": "0.38 eV, 133% of their mean size (0.18 eV without RPBE)", "signs": "agree"}, "in_rev-vdW-DF2": {"bonded": "Ru to 3 Ru; C to 3 Ru (×2); C to 1 Ru (×2)", "bonded_on_the_clean_face": "Ru to 3 Ru; C to 3 Ru; C to 1 Ru (×2); C to 2 Ru; O to 1 Ru", "bonds_to_the_slab_Å": {"Ru1–Ru(s)": [2.64, 2.83, 2.85], "C2–Ru(s)": [2.05, 2.06, 2.19], "C4–Ru(s)": [2.08], "C6–Ru(s)": [2.11], "C8–Ru(s)": [2.03, 2.04, 2.23]}, "own_bonds_Å": {"Ru1–O3": 2.3, "C2–O3": 1.24, "Ru1–C4": 1.99, "C4–O5": 1.2, "Ru1–C6": 1.99, "C6–O7": 1.2, "Ru1–O9": 2.3, "C8–O9": 1.24, "Ru1–C10": 1.93, "C10–O11": 1.15}, "bader_charge_e": -1.47, "bader_charges_e": {"Ru1": 0.8, "C2": 0.45, "O3": -1.1, "C4": 0.7, "O5": -1.14, "C6": 0.71, "O7": -1.14, "C8": 0.45, "O9": -1.09, "C10": 0.98, "O11": -1.11}, "work_function_eV": {"the_layer_alone": 3.21, "with_it": 4.25}, "wavenumbers_cm-1": "53 54 67 87 112 132 147 184 202 227 241 245 266 330 370 377 381 394 402 407 420 441 444 450 452 485 506 579 1443 1475 1677 1700 1994", "to_the_nearest_spectators_Å": ["O5–H(l) 2.05", "O7–H(l) 2.14", "C8–N(l) 3.00"], "structure_Å": "Ru1 0.00 0.00 2.24; C2 0.94 -2.29 1.27; O3 0.83 -2.13 2.50; C4 -1.88 -0.64 2.11; O5 -2.71 -0.94 2.92; C6 -0.58 1.89 2.10; O7 -0.89 2.76 2.87; C8 2.46 0.28 1.29; O9 2.27 0.28 2.51; C10 -0.26 0.19 4.14; O11 -0.47 0.33 5.27; Ru(s) -1.69 -0.56 0.04; Ru(s) -0.45 1.71 0.00; Ru(s) 0.99 -0.61 -0.13; Ru(s) -0.41 -3.01 -0.09; Ru(s) 2.35 -3.00 -0.04; Ru(s) 2.35 1.79 -0.08; Ru(s) 3.70 -0.52 -0.11; H(l) -4.26 -2.03 2.14; H(l) -0.38 4.72 2.16; N(l) 2.32 3.27 1.27"}, "doubts": ["Some of these results are doubtful; see the notes after them."], "notes_on_the_results": {"doubts": ["Ru(CO)5* has a ligand that touches its Ru only by another atom than the usual C, which is 2.66 Å away.", "Ru(CO)5* has a ligand that touches its Ru only by another atom than the usual C, which is 2.65 Å away.", "In rev-vdW-DF2 1 of 4 starts of Ru(CO)5* didn't stay as they were. The lowest of those became Ru(CO)3* + 2 CO*, 0.38 eV above the given state, which may be short-lived.", "On PET-MAD 14 of 56 starts of Ru(CO)5* broke up, so it may split where it reaches the slab, as most of those starts put it in a ready hole in the layer. Its state is only the lowest that stayed whole.", "Ru(CO)5* on the clean face has a ligand that touches its Ru only by another atom than the usual C, which is 2.73 Å away.", "Ru(CO)5* on the clean face has a ligand that touches its Ru only by another atom than the usual C, which is 2.76 Å away.", "In rev-vdW-DF2 2 of 4 starts of Ru(CO)5* on the clean face didn't stay as they were. The lowest of those became Ru(CO)3* + 2 CO*, 0.07 eV above the given state, which may be short-lived.", "On PET-MAD 85 of 112 starts of Ru(CO)5* on the clean face broke up, so it may split as it lands. Its state is only the lowest that stayed whole."]}, "run_times": ["a search for a fragment's layers with the learned potential PET-MAD (162 atoms): 2,599 s on 16 vCPUs (AMD EPYC).", "anneals by molecular dynamics, and relaxations with a learned potential, and not DFT (124 atoms): 93 s on one shared H100.", "relaxations with a learned potential, and not DFT, 2 runs (124 to 135 atoms): 1 to 3 s each on one shared H100.", "rev-vdW-DF2 relaxation of a slab in our DFT code, 8 runs (124 to 135 atoms): 105 to 1,711 s each on 16 vCPUs (AMD EPYC, Intel Xeon).", "rev-vdW-DF2 single point on a slab in our DFT code, with a search for lower electronic states, 5 runs (124 to 135 atoms): 82 to 1,520 s each on 16 vCPUs (AMD EPYC).", "a search for a fragment's poses with the learned potential PET-MAD (111 atoms): 2,005 s on 16 vCPUs (AMD EPYC).", "a search for a fragment's poses among spectators with the learned potential PET-MAD (135 atoms): 1,608 s on 16 vCPUs (AMD EPYC).", "a search for spectators' places around a held fragment with the learned potential PET-MAD (135 atoms): 120 s on 16 vCPUs (Intel Xeon).", "r²SCAN+rVV10 single point on a slab in our DFT code, with a search for lower electronic states, 4 runs (124 to 135 atoms): 439 to 773 s each on 16 vCPUs (AMD EPYC, Intel Xeon).", "optB88-vdW single point on a slab in our DFT code, with a search for lower electronic states, 4 runs (124 to 135 atoms): 139 to 603 s each on 16 vCPUs (AMD EPYC, Intel Xeon).", "RPBE single point on a slab in our DFT code, with a search for lower electronic states, 4 runs (124 to 135 atoms): 127 to 167 s each on 16 vCPUs (AMD EPYC).", "rev-vdW-DF2 force constants of an adsorbate by finite differences in our DFT code, 2 runs (135 atoms): 1,411 to 1,640 s each on 16 vCPUs (AMD EPYC, Intel Xeon).", "rev-vdW-DF2 relaxation with a molecule's height held in our DFT code, with the learned potential PET-MAD choosing the steps, 2 runs (135 atoms): 712 to 1,659 s each on 16 vCPUs (AMD EPYC, Intel Xeon).", "a run of our DFT code that needed more memory, 2 runs (124 to 135 atoms): 522 to 961 s each on 16 vCPUs (AMD EPYC, Intel Xeon).", "rev-vdW-DF2 single point on a slab in our DFT code, with a search for lower electronic states, 2 runs (124 to 135 atoms): 539 to 609 s each on 32 vCPUs (AMD EPYC)."]}